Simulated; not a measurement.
{"formula": "Ni2PtAl", "space_group": "I-4m2", "property": "magnetic moments under pressure", "method": {"name": "r²SCAN, from cells of slightly less and more volume with the shape and atoms relaxed, at 0 K", "program": "dft", "known_error": "In our tests of r²SCAN on three strongly magnetic metals, the net moment's fall with pressure was within 12% of the measured one in two of them, but three times too small in YFe₂, and in 29 crystals whose d ln m/d ln V was 1 or more, another meta-GGA found no magnetic order in half, and typically differed by a factor of two in the rest."}, "notes": ["The values leave out spin–orbit coupling.", "The remaining notes are on the crystal's structure and ground state.", "r²SCAN can give a metal moments that are too large, or that the real one lacks, and can choose the wrong order."], "caution": "Some of these results are doubtful; see the notes after them.", "structure": {"cell": {"a": 3.744, "c": 7.078}, "sites": [["Ni", "2a", 0, 0, 0], ["Ni", "2c", 0, 0.5, 0.25], ["Pt", "2b", 0, 0, 0.5], ["Al", "2d", 0, 0.5, 0.75]], "relaxed_in": "r²SCAN", "starting_structure": "a calculated one from the Alexandria database"}, "values": {"log_moment_slope_with_log_volume": 1.9, "hydrostatic_bulk_modulus_GPa": 209}, "ground_state": {"method": "r²SCAN", "program": "dft", "energy_above_hull_meV_per_atom": 47, "magnetic_order": "ferromagnetic"}, "notes_on_the_results": {"notes": ["With 2% less and more volume (steps of 0.02 in ln V), and the shape and atoms relaxed, in the same magnetic order, the pressure changes by +4.37 and −3.97 GPa, which is a bulk modulus of 209 GPa. Each 1% of volume changes a by 0.34% and c by 0.32%.", "The integral of the spin density's size, which is 0.31 μB per atom, changes by −3.90% when squeezed and by +3.69% when stretched, so d ln m/d ln V is 1.90. The net moment changes by −0.033 and +0.030 μB per formula unit.", "Its elastic constants didn't settle whether the structure is mechanically stable, and these results are for it with its symmetry kept.", "The remaining notes are on the crystal's structure and ground state.", "The crystal lies 47 meV per atom above another structure of this formula, one built by analogy with a form of Ni₂PtGa, in space group P4/mmm."]}, "run_times": {"this_property": ["r²SCAN relaxation in a fixed cell, 5 runs (4 atoms, 4,500 k-points, spin-polarised, 1 step): 20 to 30 s each on 16 vCPUs (Intel Xeon), summing to 2.0 min."]}}